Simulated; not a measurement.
{"formula": "CeAgGe", "space_group": "P6_3mc", "property": "electronic permittivity and Born charges", "method": {"name": "HSE06 perturbation theory, with the ions held, on the structure from r²SCAN", "program": "dft", "known_error": "In our tests of HSE06 on 15 magnetic insulators, beside four in which it gave no value or didn't finish, the electronic permittivity was typically 6% from the measured one, and no crystal's mean error was much over 10%, except in two compounds of Eu, whose values were 20 and 51% too high."}, "notes": ["The remaining notes are on the crystal's structure and ground state.", "r²SCAN leaves the 4f electron of trivalent Ce at the Fermi level, which can make an insulator a metal. A partly filled 4f shell has several states in r²SCAN, and a calculation can end in one that is up to 0.1 eV per atom above the lowest.", "In our tests on intermetallic compounds and pnictides of trivalent Ce, HSE06 closed so narrow a gap in about half, and widened it in most others. So the gap in r²SCAN can be too wide as well as too narrow, and the crystal may be a metal.", "r²SCAN can choose the wrong magnetic order, or give one to a crystal that really has none."], "caution": "Some of these results are doubtful; see the notes after them.", "values": {"electronic_permittivity": null, "refractive_index": null, "principal_refractive_indices": null, "birefringence": null, "reflectance_below_the_gap": null, "electronic_polarisability_Å3_per_formula_unit": null, "electronic_permittivity_tensor": null, "born_charges_e": null}, "structure": {"cell": {"a": 4.55, "c": 7.745}, "sites": [["Ce", "2a", 0, 0, 0], ["Ag", "2b", "1/3", "2/3", 0.2291], ["Ge", "2b", "1/3", "2/3", 0.7869]], "relaxed_in": "r²SCAN", "starting_structure": "a measured one from the Crystallography Open Database"}, "ground_state": {"method": "r²SCAN", "program": "dft", "energy_above_hull_meV_per_atom": 0, "magnetic_order": "antiferromagnetic"}, "notes_on_the_results": {"notes": ["No permittivity is given. In HSE06 this magnet came out with no gap, or almost none. Its states weren't searched in that functional, so that needn't be the lowest."]}, "run_times": {"this_property": ["HSE06 single point (12 atoms, 45 k-points, spin-polarised): 14 min on 16 vCPUs (AMD EPYC)."]}}